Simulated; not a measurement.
{"formula": "Er2CoAl3", "space_group": "P6_3/mmc", "property": "Bader charges", "method": {"name": "r²SCAN, with Bader's analysis of the density", "program": "our DFT code", "known_error": "In our tests on ten compounds of lanthanides with 4f in the core, our DFT code's charge on the lanthanide was 0.03 to 0.08 e higher than VASP's, and no other element's differed by more."}, "notes": ["A Bader charge is not an oxidation state: in a salt it's usually smaller, and in an alloy it also counts how the atoms share the space.", "Our own script averages the atoms' charges, and gives any maximum of the density on a bond between two like atoms of a non-metal or metalloid to those atoms.", "Electrons between the atoms, as in an electride, count as an atom's unless the density has a maximum there.", "The remaining notes are on the crystal's structure and ground state.", "Er is calculated as trivalent, with its 4f electrons held in the core, so their moment and levels are left out. Its PAW file is pslibrary's, regenerated with an added f projector that was set by agreement with VASP.", "r²SCAN can give a metal moments that are too large, or that the real one lacks, and can choose the wrong order."], "caution": "The crystal's structure or ground state is in some doubt; see the notes after the results.", "values": {"mean_charges_e": {"Er": 1.32, "Co": -1.64, "Al": -0.34}, "mean_basin_volumes_Å3": {"Er": 16.8, "Co": 21.5, "Al": 18.2}}, "structure": {"cell": {"a": 5.429, "c": 8.592}, "sites": [["Er", "4f", "1/3", "2/3", 0.0582], ["Co", "2a", 0, 0, 0], ["Al", "6h", 0.8364, 0.6728, 0.25]], "relaxed_in": "r²SCAN", "starting_structure": "a calculated one from the Materials Project"}, "ground_state": {"method": "r²SCAN", "program": "our DFT code", "energy_above_hull_meV_per_atom": 0, "magnetic_order_without_4f_moments": "antiferromagnetic"}, "notes_on_the_results": {"notes": ["The remaining notes are on the crystal's structure and ground state.", "Learned potentials relaxed some other structures of this formula and put them higher, and DFT didn't calculate them, so one may still be lower.", "A non-collinear magnetic order, of which none was calculated, is likely to be lower.", "In its magnetic order, a distortion strains the crystal by up to 0.3%, which is averaged out in the structure that is given."]}, "run_times": {"this_property": ["Our DFT code, r²SCAN single point with Bader charges (24 atoms, 300 k-points, spin-polarised): 64 s on 16 vCPUs (AMD EPYC)."]}}